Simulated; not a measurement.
{"formula": "Gd3BiO4I4", "space_group": "Amm2", "property": "magnetic ground state among collinear orders", "method": {"name": "r²SCAN+rVV10", "program": "dft", "known_error": "On compounds whose moments are Gd's in our tests, it told rightly whether a magnet has a net moment or is an antiferromagnet in 74 of 88, and gave a net moment to 14 of the 68 antiferromagnets. Its competing phases and elements may have used any of our builds. Put on one zero, their energies agreed within 0.13 meV per atom in nine of ten, but about one magnetic run in fifty ended in another state."}, "notes": ["The moments are spins alone, and a site's is that within a sphere whose radius is about 0.4 of its atom's shortest bond.", "A label such as Gd1 counts that element's sites, in the structure's order.", "The values with spin–orbit coupling rest on a further run, with no atom moved and the spins started along c. All the others leave it out.", "Without spin–orbit coupling, a wide gap in r²SCAN+rVV10 of an oxide of Bi is typically within about 10% of the measured edge of absorption.", "With spin–orbit coupling a gap in r²SCAN+rVV10 is usually too narrow, so it needn't be nearer the real one than the gap without."], "caution": "Some of these results are doubtful; see the notes after them.", "values": {"magnetic_order": "antiferromagnetic", "kind_of_order_is_decided_in_this_method": false, "net_moment_μB_per_formula_unit": 0.0, "site_moments_μB": {"Gd1": [6.86, -6.86], "Gd2": [6.85, -6.85]}, "with_spin_orbit": {"sizes_of_spin_moments_μB": {"Gd": 6.83}}, "without_it_on_the_same_k_points": {"sizes_of_spin_moments_μB": {"Gd": 6.86}}, "list_of_orders": [{"order": "the ground state's order (spins opposed in all of the Gd1–Gd2 pairs at 3.61 Å, none of the Gd2–Gd2 pairs at 3.97 Å, all at 4.00 Å and half of the Gd1–Gd2 pairs at 7.46 Å)", "energy_meV_per_magnetic_atom": -3.2}, {"order": "spins opposed in half of the Gd1–Gd2 pairs at 3.61 Å, all of the Gd2–Gd2 pairs at 3.97 Å, all at 4.00 Å and half of the Gd1–Gd2 pairs at 7.46 Å", "energy_meV_per_magnetic_atom": -3.0}, {"order": "spins opposed in all of the Gd1–Gd2 pairs at 3.61 Å, none of the Gd2–Gd2 pairs at 3.97 Å, none at 4.00 Å and all of the Gd1–Gd2 pairs at 7.46 Å", "energy_meV_per_magnetic_atom": -2.9}, {"order": "parallel spins", "energy_meV_per_magnetic_atom": 0}]}, "structure": {"cell": {"a": 3.966, "b": 7.95, "c": 18.392}, "sites": [["Gd", "2a", 0, 0, 0], ["Gd", "4e", 0.5, 0.2484, 0.1241], ["Bi", "2a", 0, 0, 0.4988], ["O", "2b", 0.5, 0, 0.063], ["O", "2b", 0.5, 0, 0.5629], ["O", "4d", 0, 0.2482, 0.5627], ["I", "2a", 0, 0, 0.2254], ["I", "2a", 0, 0, 0.7244], ["I", "4e", 0.5, 0.2404, 0.8978]], "relaxed_in": "r²SCAN+rVV10", "starting_structure": "a calculated one, made by putting other elements into a structure from the Materials Project or the Crystallography Open Database and relaxing it with the learned potential PET-OMat"}, "ground_state": {"method": "r²SCAN+rVV10", "program": "dft", "energy_above_hull_meV_per_atom": 5}, "notes_on_the_results": {"notes": ["By their coarse meshes of k-points, the list's energies can be several meV off.", "The magnetic order is undecided, since the lowest states are too close to rank with confidence. One of them has a net moment of 7.0 μB per formula unit, and the values are for another. Spins are opposed in all of the Gd1–Gd2 pairs at 3.61 Å and in none of the Gd2–Gd2 pairs at 3.95 Å. The spins form alternating (011) layers, 0.9 to 3.7 Å apart.", "This is the lowest state found from 11 collinear starts. The list's distances and energies, per Gd, are from rougher runs with fewer k-points, on the structure relaxed from parallel spins. With the two compared states relaxed and with the full k-points, this state lies 3.2 meV per Gd below parallel spins. The gap depends on the order: in r²SCAN+rVV10 and on the same k-points, another state, with a net moment of 7.0 μB per formula unit, has a gap that is 0.07 eV narrower. The list leaves out further states, from −2.9 up.", "The ground state's band edges weren't searched for again with spin–orbit coupling, so its gap with that may be too wide."]}}